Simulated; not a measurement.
{"formula": "CsLiPuCl6", "space_group": "P-31c", "property": "refractive index and optical absorption", "method": {"name": "r²SCAN+rVV10 by independent particles, moved to HSE06's gap, without excitons, local fields, phonons or spin–orbit coupling", "program": "dft", "known_error": "We have no test on magnets, and in our tests on 54 other crystals with direct gaps over 1.2 eV, it missed the refractive index measured below the gap by 3% on average."}, "notes": ["Spin–orbit coupling, which is left out, splits a partly filled f shell, and may change the gap and this spectrum markedly.", "The onsets share the error of HSE06's gap. We have no test on such magnets, and in our tests on four magnetic dioxides of actinides HSE06 missed the measured gap by 0.3 eV on average.", "The remaining notes are on the crystal's structure and ground state.", "A partly filled 5f shell has several states in r²SCAN, and a calculation can end in one that is up to 0.1 eV per atom above the lowest, with another gap and another ranking of the magnetic orders.", "r²SCAN puts the filled 5f levels of plutonium too high and the empty ones too low, so the real gap may be much wider than r²SCAN's, as it was by 1.5 to 2 eV in our tests of three dioxides.", "With spin–orbit coupling a gap in r²SCAN+rVV10 is usually too narrow, so it needn't be nearer the real one than the gap without.", "r²SCAN+rVV10 can choose the wrong magnetic order, or give one to a crystal that really has none."], "caution": "Some of these results are doubtful; see the notes after them.", "values": {"refractive_index_at_long_wavelengths": 1.66, "electronic_permittivity": 2.77, "refractive_index_at_589_nm": 1.7, "refractive_index_at_589_nm_by_polarisation": {"across c": 1.71, "along c": 1.68}, "birefringence_at_long_wavelengths": 0.037, "birefringence_at_589_nm": 0.048, "abbe_number": 24, "onset_of_direct_absorption_at_1_per_μm_eV": 2.98, "onset_above_band_gap_eV": 0.09, "onset_of_direct_absorption_at_10_per_μm_eV": 4.12, "direct_absorption_at_589_nm_per_μm": 0, "efficiency_of_an_ideal_solar_cell_0.5_μm_thick_by_direct_absorption_percent": 2.7}, "structure": {"cell": {"a": 6.673, "c": 15.479}, "sites": [["Cs", "2b", 0, 0, 0], ["Li", "2c", "1/3", "2/3", 0.25], ["Pu", "2d", "2/3", "1/3", 0.25], ["Cl", "12i", -0.0045, 0.3641, 0.655]], "relaxed_in": "r²SCAN+rVV10", "starting_structure": "a calculated one from the Alexandria database"}, "ground_state": {"method": "r²SCAN+rVV10", "program": "dft", "energy_above_hull_meV_per_atom": 45, "magnetic_order": "ferromagnetic", "kind_of_order_is_decided_in_this_method": false}, "notes_on_the_results": {"notes": ["Every transition is moved up by 1.69 eV, which makes the least direct gap 2.94 eV, as in HSE06. The band gap in HSE06 is 2.88 eV, and without phonons nothing is absorbed between the two.", "The transition across r²SCAN+rVV10's least direct gap, at Γ, is forbidden or nearly so: its Kane energy 2|p|²/m is under 0.01 eV. No transition at that point up to 3.0 eV higher has a mean Kane energy of 1 eV.", "Some polarisation reaches 1 per μm at 2.96 eV, and at 3.81 eV all of them do, a spread of 0.85 eV. By axis, it is first reached at 2.97 eV across c and 3.76 eV along c. In between, the strongest absorption falls back to 0.02 per μm, at 3.12 eV.", "Up to 10 eV, the mean ε₂, smoothed by 0.1 eV, has 5 peaks, of which the lowest in energy and the most prominent are 0.77 at 4.2 eV, 2.0 at 6.0 eV, 2.4 at 7.3 eV and 2.7 at 9.0 eV.", "Sunlight (AM1.5G) offers 2.5 mA/cm² above the band gap of 2.88 eV, of which a film 500 nm thick on a mirror, with no reflection at its front, absorbs 1.2 by direct transitions. With only the radiative loss of a perfect absorber with that gap, a film's efficiency would be 2.7%. That is as uncertain as the absorption near the edge.", "The shift exceeds the gap that it corrects, so the strength of the absorption near the edge is uncertain. Where that absorption is strong, the index is uncertain too, even at long wavelengths. In a magnet one shift for all transitions is crude, and those within an ion's own shell, which colour many such crystals, are missing. Its magnetic order, with its orbitals, has less symmetry than the given structure, and so adds to any difference between polarisations. Domains, or warmth, would average that part out. With Pu, spin–orbit coupling could lower the edge by anything from almost nothing to about 1.2 eV, and no value from this spectrum is corrected for that. If p, d or f levels of Pu form a band edge, spin–orbit coupling mixes them, which can brighten a weak or forbidden transition, though not one that parity forbids, and can shrink the spread between polarisations. r²SCAN+rVV10 misplaces the f levels of Pu, so the transitions from or to them are unreliable.", "The order of its spins splits polarisations that the given structure makes alike, so the spread of the onsets is unsure, and the birefringence may owe something to that order.", "The remaining notes are on the crystal's structure and ground state.", "The ground state's moments on plutonium are the spins alone, without the orbital moments that spin–orbit coupling brings. The real moments on plutonium, and their order, may be quite different, or they may vanish.", "The magnetic order is undecided, since the lowest states are too close to rank with confidence.", "A distortion to a lower symmetry strains the crystal by up to 1.4% and shifts atoms by up to 0.06 Å, which is averaged out in the structure that is given."]}, "run_times": {"this_property": ["HSE06 single point with band energies (18 atoms, 12 k-points, bands at 4 k-points, spin-polarised): 11 min on 16 vCPUs (Intel Xeon).", "HSE06 single point with band energies (18 atoms, 12 k-points, bands at 4 k-points, spin-polarised): 7.1 min on 32 vCPUs (Intel Xeon).", "PBEsol+U single point, 2 runs (18 atoms, 9 k-points, spin-polarised): 30 to 36 s each on 4 vCPUs (Intel Xeon).", "PBEsol+U search for the lowest filling of the orbitals (18 atoms, 9 k-points, spin-polarised, light settings): 1.9 min on 4 vCPUs (Intel Xeon).", "r²SCAN+rVV10 single point with independent-particle optics, 2 runs (18 atoms, 75 k-points, spin-polarised): 2.1 min (1 k-point for the optics, 54 empty bands) and 14 min (127 empty bands, k·p interpolation between the k-points) on 16 vCPUs (Intel Xeon).", "Together these used 11 vCPU-hours."]}}